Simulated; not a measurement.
{"formula": "SnC2O4", "space_group": "C2/c", "property": "Seebeck coefficient against doping and temperature", "of": {"carriers": "electrons"}, "method": {"name": "Boltzmann equation at a constant relaxation time, on HSE06's bands with spin–orbit coupling, as our own script fitted them to its levels and r²SCAN's", "program": "The DFT code and BoltzTraP2 26.3.1", "known_error": "In our only tests with gaps over 1 eV in r²SCAN, on three oxides and TiCoSb, whose gaps reach 2.2 eV, it fell short of all 14 measured coefficients, typically by a third."}, "notes": ["BoltzTraP2 interpolated the bands from 392 k-points that symmetry leaves distinct, and misses further points near the edges by about 1 meV.", "Each mass is that of one parabolic band with as many electrons and the same conductivity or Seebeck coefficient.", "The values without an axis are for grains of all orientations side by side. In so low a symmetry the axes are the conductivity's principal ones, which are found anew at each doping and temperature.", "While one sign of carrier conducts, the coefficient depends on how the relaxation time changes with energy, and not on its length. The second set of values has scattering in proportion to the density of states, which in doped crystals missed measurements by more, nearly always falling short, and sometimes had the wrong sign.", "Doping only moves the Fermi level in the static crystal's bands, which is crude at 10²¹ per cm³. Phonon drag and polarons are left out, and whether the crystal can be so doped or so heated isn't calculated.", "The remaining notes are on the crystal's structure and ground state.", "The gap in r²SCAN+rVV10 is typically 20 to 30% too narrow, by our tests."], "caution": "Some of these results are doubtful; see the notes after them.", "structure": {"cell": {"a": 10.261, "b": 5.421, "c": 8.166, "beta": 124.76}, "sites": [["Sn", "4e", 0, 0.1245, 0.25], ["C", "8f", 0.1975, 0.2979, 0.0327], ["O", "8f", 0.066, 0.1904, 0.9596], ["O", "8f", 0.2482, 0.4735, 0.152]], "relaxed_in": "r²SCAN+rVV10", "starting_structure": "a calculated one from the Materials Project"}, "values": {"net_doping_per_cm3": [1e+18, 1e+19, 1e+20, 1e+21], "seebeck_coefficient_microvolt_per_K": {"300 K": [-726, -527, -330, -143], "600 K": [-791, -592, -394, -197], "900 K": [-820, -621, -423, -224]}, "seebeck_coefficient_with_scattering_by_density_of_states_microvolt_per_K": {"300 K": [-665, -467, -272, -102], "600 K": [-755, -557, -359, -169], "900 K": [-800, -602, -404, -209]}, "seebeck_coefficient_by_axis_microvolt_per_K": {"best conducting": {"300 K": [-728, -529, -332, -143], "600 K": [-785, -587, -389, -190], "900 K": [-811, -612, -414, -214]}, "second": {"300 K": [-718, -520, -324, -140], "600 K": [-805, -606, -408, -216], "900 K": [-843, -645, -447, -250]}, "third": {"300 K": [-728, -530, -333, -147], "600 K": [-788, -590, -392, -194], "900 K": [-813, -615, -416, -216]}}, "conductivity_over_relaxation_time_1e18_per_ohm_m_s": {"300 K": [0.0064, 0.064, 0.63, 5.6], "600 K": [0.0044, 0.044, 0.44, 4.0], "900 K": [0.0033, 0.033, 0.33, 3.1]}, "conductivity_over_relaxation_time_by_axis_1e18_per_ohm_m_s": {"best conducting": {"300 K": [0.011, 0.11, 1.1, 9.6], "600 K": [0.0074, 0.074, 0.74, 6.7], "900 K": [0.0054, 0.054, 0.54, 5.0]}, "second": {"300 K": [0.0044, 0.044, 0.43, 3.6], "600 K": [0.0031, 0.031, 0.31, 2.8], "900 K": [0.0026, 0.026, 0.25, 2.4]}, "third": {"300 K": [0.004, 0.04, 0.39, 3.5], "600 K": [0.0028, 0.028, 0.27, 2.5], "900 K": [0.002, 0.02, 0.2, 1.9]}}, "fermi_level_above_the_conduction_band_bottom_eV": {"300 K": [-0.16, -0.1, -0.04, 0.04], "600 K": [-0.38, -0.26, -0.14, -0.01], "900 K": [-0.61, -0.43, -0.25, -0.06]}, "conductivity_mass_in_electron_masses": {"300 K": [4.4, 4.4, 4.4, 5.1], "600 K": [6.4, 6.4, 6.4, 7.0], "900 K": [8.5, 8.5, 8.5, 9.1]}, "seebeck_mass_in_electron_masses": {"300 K": [6.0, 6.0, 6.0, 5.7], "600 K": [5.0, 5.0, 5.0, 4.7], "900 K": [4.2, 4.2, 4.1, 3.9]}, "highest_power_factor_over_relaxation_time_1e10_W_per_m_K2_s": {"300 K": 12, "600 K": 16, "900 K": 15}, "doping_at_that_power_factor_per_cm3": {"300 K": 7e+20, "600 K": 1e+21, "900 K": 1e+21}, "seebeck_coefficient_at_that_power_factor_microvolt_per_K": {"300 K": -176, "600 K": -197, "900 K": -224}, "gap_of_these_bands_eV": 3.8}, "ground_state": {"method": "r²SCAN+rVV10", "program": "dft", "energy_above_hull_meV_per_atom": 170, "magnetic_order": "none"}, "notes_on_the_results": {"notes": ["The bands are r²SCAN's, corrected by a fit to HSE06's own levels at 55 k-points. Near the edges the fit misses a point that is left out of it by about 1 meV, on average.", "The bands have a gap of 3.80 eV, against a gap of 2.84 eV in r²SCAN with spin–orbit coupling.", "Within 0.3 eV of their bottom, the conduction bands have minima at a point near k = (1, 0.29, 0) (2 valleys) and at a point near k = (0.67, 0, 0) (2 valleys, 0.15 eV higher). Here k is in the reciprocal axes of the conventional cell. Valleys with a barrier of under 15 meV between them count as one.", "The highest power factor is sought among the dopings of 10¹⁷ to 10²¹ per cm³ that give the coefficient the carriers' own sign, and leave the Fermi level within 0.5 eV of the gap. At 600 and 900 K it is still rising at one of those limits."]}, "run_times": {"this_property": ["r²SCAN single point (14 atoms, 60 k-points): 7 s on 4 vCPUs (AMD EPYC).", "r²SCAN single point (14 atoms, 240 k-points): 8 s on 16 vCPUs (AMD EPYC).", "r²SCAN single point with band energies (14 atoms, 60 k-points, bands at 107 k-points): 8 s on 16 vCPUs (AMD EPYC).", "r²SCAN single point with band energies, 2 runs (14 atoms, 60 k-points): 9 s (bands at 15 k-points) and 13 s (bands at 39 k-points) on 4 vCPUs (AMD EPYC).", "r²SCAN+SOC single point with band energies, 7 runs (14 atoms, 60 k-points): from 9 s (bands at 8 k-points) to 32 s (bands at 142 k-points) on 16 vCPUs (AMD EPYC), summing to 2.1 min.", "Gaussian-process model of a hybrid's correction to the bands, 3 runs: 2 s each on 4 vCPUs (AMD EPYC), summing to 6 s.", "HSE06+SOC single point with band energies, 2 runs (14 atoms, 18 k-points, light settings): 66 s (bands at 20 k-points) and 79 s (bands at 27 k-points) on 16 vCPUs (AMD EPYC).", "BoltzTraP2, band interpolation and Boltzmann transport (14 atoms, 4 bands, 392 irreducible k-points): 7 s on 4 vCPUs (AMD EPYC).", "BoltzTraP2, band interpolation and search for valleys (14 atoms, 4 bands, 392 irreducible k-points): 4 s on 4 vCPUs (AMD EPYC).", "Together these used 80 vCPU-minutes."]}}